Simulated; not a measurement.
{"formula": "ZnInGaS4", "space_group": "I-4", "property": "lattice thermal conductivity", "of": {"temperature_K": 600}, "method": {"name": "the phonons' Boltzmann equation with three-phonon, four-phonon and isotope scattering, and wave-like tunnelling between branches, on forces from r²SCAN", "program": "The DFT code, phono3py 4.13 and FourPhonon 1.3, with our own scripts for the force constants", "known_error": "In our test of r²SCAN near 300 K on 44 crystals that are bonded in three dimensions, it lay typically 13% above single crystals' measured values and 50% above polycrystals', and one in ten was off by a factor of 2."}, "notes": ["In and Ga are ordered here on sites with like surroundings, over which a real sample may mix them at random. The conductivity is the ordered model's. Scattering by disorder is left out, so the disordered alloy's may be several times lower, above all where it mixes unlike masses.", "The conductivity is a mean over directions, for the perfect lattice as it is at 0 K, whether or not that survives to this temperature.", "The force constants were fitted to the forces in 206 randomly displaced supercells, with Born charges found by perturbation theory with r²SCAN.", "The strongest bonds set the cubic forces' share, which says little of a loosely held atom.", "The carriers' medians are weighted by the heat that each mode carries, and that of the free path needn't be the product of the other two. These medians follow whichever modes still carry the heat, so more scattering can raise them.", "Branches are counted from the lowest at each wavevector.", "The phonons' mesh has 1,694 wavevectors, and a listed mode's share of the heat is that of all its equivalent wavevectors together. The modes nearest Γ also stand for the longer waves that the mesh misses, so their shares, and those of the lowest frequencies, depend on the mesh. The four-phonon rates are sampled at random, so the lifetime and share of a mode that is scattered mostly that way can be far off.", "Tunnelling between branches is in the conductivity, and is left out of the shares of the heat and of the medians.", "Wavevectors q are in the reciprocal axes of the conventional cell.", "The remaining notes are on the crystal's structure and ground state.", "The gap in r²SCAN is typically 20 to 30% too narrow, by our tests."], "structure": {"cell": {"a": 5.522, "c": 10.468}, "sites": [["Zn", "2a", 0, 0, 0], ["In", "2b", 0, 0, 0.5], ["Ga", "2c", 0, 0.5, 0.25], ["S", "8g", 0.2374, 0.2412, 0.1348]], "relaxed_in": "r²SCAN", "starting_structure": "a calculated one, made by putting other elements into a structure from the Materials Project or the Crystallography Open Database and relaxing it with the learned potential PET-OMat"}, "values": {"conductivity_W_per_m_K": 4.6, "conductivity_by_axis_W_per_m_K": {"a": 4.1, "b": 4.1, "c": 5.4}, "isotopically_pure_conductivity_W_per_m_K": 4.6, "conductivity_in_100_nm_grains_W_per_m_K": 2.6, "conductivity_by_axis_within_one_100_nm_grain_W_per_m_K": {"a": 2.4, "b": 2.4, "c": 3.2}, "frequency_below_which_heat_is_carried_in_100_nm_grains_cm-1": {"50%": 50, "90%": 81}, "percent_of_heat_by_the_lowest_three_branches_in_100_nm_grains": 90, "lattice_thermal_diffusivity_mm2_per_s": 2.6, "isochoric_heat_capacity_MJ_per_m3_K": 1.77, "heat_carriers": {"median_free_path_nm": 66, "median_speed_km_per_s": 2.5, "median_lifetime_ps": 25, "percent_of_heat_capacity_that_carries_half_the_heat": 0.81}, "frequency_below_which_heat_is_carried_cm-1": {"50%": 43, "90%": 70}, "percent_of_heat_by_frequency_cm-1": {"0 to 20": 13, "20 to 30": 15, "30 to 40": 17, "40 to 50": 20, "50 to 60": 14, "60 to 70": 11, "70 to 80": 4, "80 to 90": 2, "over 90": 4}, "percent_of_heat_by_branch": {"1": 33, "2": 30, "3": 31, "4": 2, "5": 1, "6": 1, "7 to 21": 2}, "modes_that_carry_the_most_heat": [{"branch": 3, "at": "q = (1/11, 0, 0)", "equivalent_wavevectors": 4, "frequency_cm-1": 22, "speed_km_per_s": 3.9, "lifetime_ps": 89, "percent_of_heat": 3.7}, {"branch": 3, "at": "q = (1/11, 0, 1/7)", "equivalent_wavevectors": 8, "frequency_cm-1": 32, "speed_km_per_s": 4.4, "lifetime_ps": 42, "percent_of_heat": 3.6}, {"branch": 2, "at": "q = (1/11, 0, 0)", "equivalent_wavevectors": 4, "frequency_cm-1": 16, "speed_km_per_s": 2.9, "lifetime_ps": 110, "percent_of_heat": 2.4}, {"branch": 1, "at": "q = (1/11, 0, 1/7)", "equivalent_wavevectors": 8, "frequency_cm-1": 13, "speed_km_per_s": 1.9, "lifetime_ps": 140, "percent_of_heat": 2.3}, {"branch": 1, "at": "q = (1/11, 0, 0)", "equivalent_wavevectors": 4, "frequency_cm-1": 14, "speed_km_per_s": 2.6, "lifetime_ps": 120, "percent_of_heat": 2.3}, {"branch": 3, "at": "q = (1/11, 1/11, 1/7)", "equivalent_wavevectors": 8, "frequency_cm-1": 43, "speed_km_per_s": 4.5, "lifetime_ps": 27, "percent_of_heat": 2.2}, {"branch": 3, "at": "q = (0, 0, 1/7)", "equivalent_wavevectors": 2, "frequency_cm-1": 19, "speed_km_per_s": 4.1, "lifetime_ps": 110, "percent_of_heat": 2.0}, {"branch": 2, "at": "q = (1/11, 0, 1/7)", "equivalent_wavevectors": 8, "frequency_cm-1": 22, "speed_km_per_s": 3.0, "lifetime_ps": 47, "percent_of_heat": 1.9}], "heat_capacity_weighted_anharmonic_linewidth_percent_of_frequency": 2.6, "cubic_forces_at_classical_thermal_displacements_percent_of_harmonic": 26, "four_phonon_percent_of_heat_carrying_phonons_scattering": 18, "tunnelling_percent_of_conductivity": 2}, "ground_state": {"method": "r²SCAN", "program": "dft", "energy_above_hull_meV_per_atom": 3, "magnetic_order": "none"}, "notes_on_the_results": {"notes": ["The conductivity would be 22% higher without four-phonon scattering, and 1% lower in the relaxation-time approximation.", "Our own correction for the longest sound waves, which phono3py's mesh samples poorly, gives 11% of the conductivity.", "The grains' walls are taken to scatter every phonon. The conductivity in grains includes 0.11 W/(m K) of tunnelling, which was calculated again with the walls' scattering added to the modes' widths. The values by axis within one grain include tunnelling.", "By the fitted force constants, the lowest optical mode at Γ is 92 cm⁻¹, moving the atoms mostly along c, with 44% of its kinetic energy on Zn, 43% on In and 12% on S; and the lowest mode of the waves that double the cell, at q = (1/2, 0, 1/2), is 50 cm⁻¹, with 37% of its kinetic energy on In, 27% on S, 22% on Ga and 14% on Zn. A mode can be low because its atoms are heavy, so these shares needn't show which atom is held most loosely.", "A separate calculation of its harmonic spectrum, by frozen waves, found no imaginary mode at its own wavevectors."]}, "run_times": {"this_property": ["Drawing of randomly displaced supercells: 1 s on 4 vCPUs (AMD EPYC).", "r²SCAN single point, 52 runs: from 5 s (35 atoms, 12 k-points) to 12 s (35 atoms, 24 k-points) on 16 vCPUs (AMD EPYC), summing to 6.7 min.", "r²SCAN single point, 158 runs: from 8 s (21 atoms, 12 k-points) to 21 s (28 atoms, 12 k-points) on 4 vCPUs (AMD EPYC), summing to 39 min.", "r²SCAN DFPT permittivity and Born charges with their ground state (7 atoms, 5×5×5 k-mesh, further k-points of its own for the field's response): 12 s on 16 vCPUs (AMD EPYC).", "phono3py and FourPhonon, phonon Boltzmann transport with three-phonon scattering and randomly sampled four-phonon processes, after a fit of force constants to given forces (7 atoms, 1,694 three-phonon q-points): 4.8 min on 16 vCPUs (AMD EPYC).", "Together these used 5.7 vCPU-hours."]}}